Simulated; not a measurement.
{"molecule": "Ir(EtCp)2", "what": "The cross section and rate for the ionisation of bis(ethylcyclopentadienyl)iridium by electrons, with its polarisability, in the gas", "formula": "C14H18Ir", "ligands": {"EtCp": "ethylcyclopentadienyl"}, "about": "Each species is calculated as one molecule in vacuum, in its lowest form found. Molecules are chosen to fill series, and some have never been made.", "series": ["The ions of M(EtCp)2, in the gas", "The ions of IrX2, in the gas"], "method": {"structure": "The lowest form found of the neutral, a doublet, from starts that the learned potential OrbMol-v2 proposed. It was relaxed in ωB97X-D3(BJ), in PySCF.", "cross_section": "The binary-encounter-Bethe (BEB) model of Kim and Rudd (Phys. Rev. A 50, 3954), a formula with no fitted constant, on the binding and kinetic energies of Hartree–Fock orbitals from PySCF 2.15.1. Those are in def2-TZVP. The level with the largest share (95%) of the orbital that ωB97X-D3(BJ)'s ion lacks is moved to ωB97M-V's vertical ionisation energy, as is any that lies above that, and the others keep Hartree–Fock's energies, which are often too deep. The rates depend strongly on those levels, so they're rougher than the peak. It's the total over all the ions that a collision gives, but leaves out excitation followed by autoionisation. Orbitals of like energies are listed together. Atoms beyond Ne have that basis uncontracted, and SBKJC core potentials, after Huo and Kim (Chem. Phys. Lett. 319, 576). Ionisation from those cores is left out.", "on_G₀W₀'s_levels": "The same sum, on ωB97X-D3(BJ)'s orbitals in that basis, with their binding energies from PySCF's G₀W₀ (density-fitted, by analytic continuation), and with no level moved. Each estimates a band of the photoelectron spectrum, without spin–orbit coupling, though beyond about 20 eV a real band often breaks up into satellites. Levels that DFT puts deeper than 40 eV only keep DFT's energies, and are marked so. A level's make-up is Löwdin's, in the free atoms' orbitals. Each spin has levels of its own, which only roughly stand for the ion's multiplets.", "dipole_and_polarisability": "ωB97M-V without its VV10 term, in PySCF, with all electrons in x2c-TZVPPall and diffuse functions. The polarisability is the electronic part alone, from the dipole in small static fields."}, "checks_against_measurements": ["On 1 measured peak cross section of a transition metal's compound, BEB on Hartree–Fock's levels is off by 0.30 Å² (2.0%), but that is too few to judge. BEB on G₀W₀'s levels is off by 9.7%.", "The rates, and the cross sections away from the peak, aren't checked.", "On 23 measured first photoelectron bands of transition metals' compounds (mostly closed shells), G₀W₀ is off by a mean of 0.25 eV (2.6%) and at most 0.7 eV, which passes the limit of 5% that was set beforehand. Their deeper levels aren't checked.", "On 16 measured polarisabilities (of hydrides, halides, three metallocenes and OsO4), ωB97M-V is off by a mean of 0.31 Å³ (3.6%), which passes the limit of 6% that was set beforehand, as do its trends. It had no case like this one, so this counts as unchecked."], "vertical_ionisation_energy_eV": {"ωB97M-V": 4.52, "PBE0-D3(BJ)": 4.49, "r²SCAN-D4": 4.51, "B2GP-PLYP-D3(BJ)": 4.35}, "Hartree–Fock_orbitals_[binding_eV,kinetic_eV,electrons]": [[5.3, 48.7, 1, "moved to the ionisation energy"], [8.4, 30.3, 2], [8.6, 34.6, 1], [9.0, 30.8, 1], [9.0, 48.9, 1], [9.3, 48.9, 1], [9.8, 54.6, 3], [9.9, 38.7, 1], [10.3, 54.6, 1], [10.8, 37.8, 2], [12.2, 44.7, 1], [12.9, 31.6, 3], [13.1, 33.8, 3], [13.3, 34.6, 4], [13.7, 32.7, 2], [14.2, 30.5, 2], [14.4, 34.7, 4], [14.8, 33.0, 5], [15.1, 32.7, 3], [15.4, 30.6, 2], [15.9, 29.6, 4], [16.7, 24.8, 4], [18.5, 30.8, 4], [19.7, 32.2, 4], [20.2, 35.0, 4], [23.0, 35.9, 4], [25.8, 40.4, 6], [26.2, 40.4, 2], [28.5, 36.4, 4], [31.8, 38.2, 3], [32.3, 36.8, 1], [64.5, 60.0, 3], [66.0, 60.0, 2], [67.1, 59.6, 1], [112.8, 45.6, 2], [305.6, 435.9, 28]], "BEB_cross_section_Å²": {"8 eV": 0.998, "10 eV": 2.11, "12 eV": 4.07, "15 eV": 7.65, "20 eV": 15.6, "30 eV": 27.3, "50 eV": 37.1, "70 eV": 39.0, "100 eV": 37.9, "200 eV": 30.0, "500 eV": 17.6, "1000 eV": 10.7}, "its_peak": {"eV": 73, "Å²": 39.1}, "BEB_rate_coefficient_for_Maxwellian_electrons_m³_per_s": {"kT = 2 eV": {"value": 3.4e-15, "with_the_methods'_highest_and_lowest_ionisation_energies": [3.4e-15, 3.8e-15]}, "kT = 3 eV": {"value": 1.5e-14, "with_the_methods'_highest_and_lowest_ionisation_energies": [1.5e-14, 1.5e-14]}, "kT = 5 eV": {"value": 6.7e-14, "with_the_methods'_highest_and_lowest_ionisation_energies": [6.7e-14, 6.8e-14]}, "kT = 10 eV": {"value": 2.9e-13, "with_the_methods'_highest_and_lowest_ionisation_energies": [2.9e-13, 2.9e-13]}}, "on_G₀W₀'s_levels": {"G₀W₀_levels_[binding_eV,kinetic_eV,electrons,make-up]": [[4.4, 53.8, 1, "57% C 2p, 36% Ir 5d"], [7.4, 48.3, 2, "66% Ir 5d, 30% C 2p"], [7.7, 52.3, 1, "81% Ir 5d"], [7.9, 41.7, 1, "58% C 2p, 38% Ir 5d"], [7.9, 46.7, 1, "60% Ir 5d, 32% C 2p"], [8.0, 36.9, 1, "73% C 2p, 20% Ir 5d"], [8.1, 47.2, 2, "60% Ir 5d, 34% C 2p"], [8.2, 40.8, 1, "56% C 2p, 39% Ir 5d"], [8.4, 36.0, 1, "79% C 2p"], [9.6, 39.1, 1, "65% C 2p, 28% Ir 5d"], [10.2, 40.5, 2, "66% C 2p, 28% Ir 5d"], [10.4, 43.4, 1, "55% C 2p, 33% Ir 5d"], [12.0, 34.0, 8, "70% C 2p, 26% H 1s"], [12.3, 34.9, 2, "68% C 2p, 28% H 1s"], [12.6, 33.7, 2, "74% C 2p, 22% H 1s"], [13.0, 34.2, 6, "75% C 2p, 21% H 1s"], [13.4, 33.4, 5, "75% C 2p"], [13.6, 33.9, 3, "66% C 2p, 23% H 1s"], [14.0, 30.4, 2, "73% C 2p"], [14.5, 29.6, 4, "70% C 2p, 22% H 1s"], [15.2, 25.4, 4, "69% C 2p, 23% H 1s"], [16.6, 32.3, 4, "61% C 2p, 21% H 1s"], [17.5, 31.8, 4, "51% C 2p, 25% H 1s"], [17.8, 35.7, 4, "50% C 2p, 24% C 2s"], [20.2, 36.7, 4, "38% C 2s, 31% C 2p"], [22.2, 41.3, 8, "53% C 2s, 29% C 2p"], [24.5, 37.1, 4, "60% C 2s"], [26.8, 38.4, 4, "64% C 2s, 24% C 2p"], [58.2, 60.7, 4, "99% Ir 5p", "DFT's"], [59.2, 60.0, 2, "97% Ir 5p", "DFT's"], [101.7, 46.7, 2, "96% Ir 5s", "DFT's"], [279.7, 435.5, 28, "99% C 1s", "DFT's"]], "BEB_cross_section_Å²": {"8 eV": 1.16, "10 eV": 3.38, "12 eV": 5.87, "15 eV": 11.3, "20 eV": 21.0, "30 eV": 34.6, "50 eV": 44.8, "70 eV": 46.4, "100 eV": 44.5, "200 eV": 34.7, "500 eV": 20.1, "1000 eV": 12.1}, "its_peak": {"eV": 68, "Å²": 46.4}, "BEB_rate_coefficient_for_Maxwellian_electrons_m³_per_s": {"kT = 2 eV": 4.7e-15, "kT = 3 eV": 2.1e-14, "kT = 5 eV": 9.1e-14, "kT = 10 eV": 3.8e-13}, "agreement": "Its first level, at 4.38 eV, is 3% below ωB97M-V's vertical ionisation energy. Its peak is 19% above that on Hartree–Fock's levels, and its rate at kT = 3 eV is 40% above theirs."}, "in_ωB97M-V": {"dipole_moment_D": 0.5, "mean_polarisability_Å³": 28.3}, "atoms_in_ωB97X-D3(BJ)_Å": "Ir 0.000 0.000 0.000; C 2.135 -0.580 1.023; C 1.134 -1.029 1.889; C 0.961 -2.424 2.425; C -0.403 -3.053 2.129; C 0.265 0.102 2.179; C 0.821 1.274 1.565; C 1.900 0.822 0.736; H 2.904 -1.201 0.563; H 1.120 -2.397 3.518; H 1.762 -3.060 2.014; H -0.495 -4.038 2.613; H -0.538 -3.181 1.046; H -1.224 -2.416 2.492; H -0.562 0.089 2.888; H 0.479 2.300 1.689; H 2.546 1.458 0.132; C -1.455 -1.240 -1.058; C -0.392 -0.901 -1.955; C 0.549 -1.840 -2.662; C 0.910 -3.084 -1.852; C -0.441 0.534 -2.113; C -1.620 1.049 -1.480; C -2.157 -0.020 -0.723; H -1.739 -2.240 -0.734; H 0.093 -2.142 -3.622; H 1.465 -1.282 -2.918; H 0.018 -3.692 -1.630; H 1.368 -2.798 -0.892; H 1.618 -3.723 -2.402; H 0.243 1.105 -2.741; H -1.911 2.097 -1.417; H -3.017 0.038 -0.055", "run_times": ["ωB97X-D3(BJ) relaxations of a neutral species, with its vibrations, and its single points in four functionals and with spin–orbit coupling, and its ions at that structure, its Hartree–Fock orbitals and its dipole in small fields, in PySCF (33 atoms): 4,160 s on 32 vCPUs (AMD EPYC).", "ωB97X-D3(BJ) single points of a neutral and its cation, with the neutral's Hartree–Fock orbitals and G0W0 levels, in PySCF (33 atoms): 1,125 s on 32 vCPUs (AMD EPYC)."]}